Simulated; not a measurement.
{"formula": "TaVSn", "space_group": "Cmcm", "property": "Mössbauer parameters", "of": {"nucleus": "119Sn"}, "method": {"name": "r²SCAN", "program": "dft", "known_error": "In our tests its isomer shifts missed 27 measured ones by 0.12 mm/s on average, and its splittings were typically a quarter off, and too large for tin(II)."}, "notes": ["The parameters are for atoms at rest. Velocities are for the γ ray of 23.87 keV. The splitting has the sign of eQVzz, for the excited level's tabulated quadrupole moment Q of −132 mb (Stone, IAEA, INDC(NDS)-0833, 2021).", "The hyperfine field rests on the calculated magnetic order, leaves out its orbital and dipolar parts, and isn't given as a value. At Sb in Pd₂MnSb it was 15% too large (Phys. Rev. C 13, OSTI 7362589).", "The isomer shift is against CaSnO₃ or SnO₂, from the density at the nucleus by a straight line that is fitted to the measured shifts of 27 sites. How well it ranks similar crystals hasn't been tested.", "Spin–orbit coupling is left out, which can move the gradients at and beside Ta and Sn. In our tests it moved some heavy elements' by next to nothing, and Bi's in Bi₂Se₃ by over half.", "The gradients are those of the magnetic state, whose order, uneven filling of the orbitals or slight distortion can give a site a gradient or an asymmetry that the structure's symmetry forbids.", "The remaining notes are on the crystal's structure and ground state.", "r²SCAN puts grey tin, the reference for Sn, about 0.1 eV per atom too far below white tin, the metal (against the real difference in Mehl et al., arXiv:2010.07168). So a metal's formation energy can be about 0.1 eV too high for each Sn atom, as our fit to measured intermetallics also finds, with a wide scatter. That changes its energy above the hull only where elemental Sn is a competing phase.", "r²SCAN can give a metal moments that are too large, or that the real one lacks, and can choose the wrong order.", "r²SCAN's large moments on V made several metals' volumes over 5% too large in our tests."], "caution": "The crystal's structure or ground state is in some doubt; see the notes after the results.", "structure": {"cell": {"a": 3.482, "b": 13.645, "c": 4.481}, "sites": [["Ta", "4c", 0, 0.2379, 0.25], ["V", "4c", 0, 0.5754, 0.25], ["Sn", "4c", 0, 0.9081, 0.25]], "relaxed_in": "r²SCAN", "starting_structure": "a calculated one from the Alexandria database"}, "values": {"sites": {"Sn": {"isomer_shift_mm_per_s": 1.52, "quadrupole_splitting_mm_per_s": -0.24, "Vzz_1e21_V_per_m2": 2.71, "asymmetry": 0.63, "Vzz_axis": "at 52° to its shortest bond (to V)", "contact_hyperfine_field_T": null}}}, "ground_state": {"method": "r²SCAN", "program": "dft", "energy_above_hull_meV_per_atom": 79, "magnetic_order": "antiferromagnetic"}, "notes_on_the_results": {"notes": ["At Sn the calculation gives a contact hyperfine field of size 3.0 T.", "By Löwdin's projections, Sn's valence shell holds 1.33 s and 3.07 p electrons, of which the p orbital along the axis of Vzz holds 0.99 electrons, and the two across it 1.04 each on average. These counts move charge from anions to cations, so they compare only between sites with like neighbours, and to about 0.03 electron. In our tests an imbalance of under 0.2 electron followed the gradient poorly. In a few test crystals an s electron was worth about +3.6 mm/s of shift, and a p electron −0.4.", "The remaining notes are on the crystal's structure and ground state.", "In its magnetic order, a distortion strains the crystal by up to 0.2%, which is averaged out in the structure that is given."]}, "run_times": {"this_property": ["r²SCAN single point with electric field gradients, 2 runs (12 atoms, spin-polarised): 19 s (420 k-points) and 82 s (864 k-points) on 16 vCPUs.", "r²SCAN single point (12 atoms, 420 k-points, spin-polarised): 23 s on 16 vCPUs (AMD EPYC).", "Together these used 33 vCPU-minutes."]}}